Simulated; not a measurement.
{"formula": "Bi6ZnO7(PO4)2", "space_group": "C2", "property": "point defect", "of": {"defect": "interstitial Bi"}, "method": {"name": "HSE06 supercell at one k-point, with the atoms held where r²SCAN left them after a search in PBEsol, and corrected for its size", "program": "VASP 6.6.1, with our DFT code for the band gap and the permittivities, and pydefect 0.10.1 for the correction", "known_error": "This sort of defect wasn't checked systematically, but donors' levels deeper than 0.1 eV were 0.3 eV from measured ones on average, and anion vacancies' 0.5 eV."}, "notes": ["Charges from +3 to +1 were calculated, in a supercell of 144 atoms whose images lie 11.2 Å apart. There, at one mean-value k-point, away from Γ, VASP relaxed twelve defect structures with PBEsol, and then, with r²SCAN, the best at each charge that the defect held. A relaxation stops, often at its first step in the second functional, once it is predicted to gain under 4 meV more in the first or 8 meV in the second, and that gain is counted. One that runs out of steps may have up to 50 meV left. The size correction (after Kumagai and Oba) uses a static permittivity of 20 to 38 by axis.", "The search stops at a charge of +3, though the defect has more electrons to lose. So a level may be missing where the Fermi level is low.", "Each charge's spin was chosen at a k-point that splits degenerate levels, and in PBEsol unless another came close there, so a higher one may be the true one. Only its likeliest places were calculated, so a lower one may have been missed. Only the nearest neighbours are listed, so longer bonds may be left out.", "In such a compound of Bi, HSE06's gap may be too wide as well as too narrow, and the levels' depths err with it.", "The remaining notes are on the crystal's structure and ground state.", "With spin–orbit coupling a gap in r²SCAN is usually too narrow, so it needn't be nearer the real one than the gap without."], "caution": "Some of these results are doubtful; see the notes after them.", "values": {"host_band_gap_eV": 4.06, "stable_charges": [3, 2, 1, 0], "further_charges_may_be_stable": true, "transition_levels": [{"charges": "+3/+2", "above_valence_band_eV": 2.39, "below_conduction_band_eV": 1.67}, {"charges": "+2/+1", "above_valence_band_eV": 3.0, "below_conduction_band_eV": 1.06}, {"charges": "+1/0", "above_valence_band_eV": null, "below_conduction_band_eV": null}]}, "structure": {"cell": {"a": 15.232, "b": 5.456, "c": 17.123, "beta": 104.6}, "sites": [["Bi", "4c", 0.0219, 0, 0.4039], ["Bi", "4c", 0.0278, 0.543, 0.7444], ["Bi", "4c", 0.0709, 1.0072, 0.924], ["Bi", "4c", 0.0958, 0.5032, 0.0881], ["Bi", "4c", 0.1429, 0.0201, 0.244], ["Bi", "4c", 0.2083, 0.4855, 0.3904], ["Zn", "4c", 0.1893, 0.9761, 0.77], ["P", "4c", 0.1389, 0.4371, 0.5754], ["P", "4c", 0.2163, 0.4667, 0.8979], ["O", "2a", 0, 0.26, 0], ["O", "2a", 0, 0.7502, 0], ["O", "4c", 0.0229, 0.7373, 0.1612], ["O", "4c", 0.0327, 0.2333, 0.1595], ["O", "4c", 0.0516, 0.3837, 0.6044], ["O", "4c", 0.0688, 0.911, 0.7099], ["O", "4c", 0.0924, 0.7201, 0.3375], ["O", "4c", 0.0944, 0.2102, 0.3365], ["O", "4c", 0.1409, 0.2719, 0.5026], ["O", "4c", 0.1438, 0.7087, 0.5553], ["O", "4c", 0.1754, 0.6945, 0.8462], ["O", "4c", 0.176, 0.4502, 0.9706], ["O", "4c", 0.1808, 0.2386, 0.8438], ["O", "4c", 0.1795, -0.0239, 0.0835], ["O", "4c", 0.2063, 0.4034, 0.2646], ["O", "4c", 0.2222, 0.3598, 0.6449]], "relaxed_in": "r²SCAN", "starting_structure": "a calculated one from the Materials Project"}, "ground_state": {"method": "r²SCAN", "program": "our DFT code", "energy_above_hull_meV_per_atom": 0, "magnetic_order": "none"}, "notes_on_the_results": {"notes": ["VASP then ran HSE06 on three of the defect's structures and on the perfect cell, with the atoms held. Those are the states that were stable in r²SCAN or might become so, and the hybrid hasn't tested any other charge. The valence-band top is the perfect cell's highest level, moved by r²SCAN's step from its k-point to the true top, and the gap of 4.1 eV is HSE06's by our DFT code. These values leave out spin–orbit coupling, which narrows the ground state's gap by 0.39 eV.", "As the Fermi level rises through the gap, the defect's charge goes from +3 to +2, then +1, then 0. (+3/+2) lies 2.39 eV above the valence-band top and 1.67 eV below the conduction-band bottom. (+2/+1) lies 3.00 eV above the valence-band top and 1.06 eV below the conduction-band bottom. (+1/0) isn't settled: at a charge of 0, its electron might trap itself in so polar a crystal, and no distortion that would trap it was calculated. It isn't known whether the defect can turn negative.", "Counting from the valence-band top, the study from r²SCAN's energies, in the same gap, has (+3/+2) at 2.34 eV; (+2/+1) at 3.07 eV; (+1/0) not settled.", "At a charge of +3, it has 6 O at 2.23 to 2.70 Å, and 4 O atoms have moved 0.8 to 1.0 Å off their sites. At a charge of +2, with one unpaired electron and 63% of the atoms' spin on two Bi, it has 5 O at 2.19 to 2.60 Å, and one Bi atom has moved 1.4 Å away from it. At a charge of +1, it has 4 O at 2.30 to 2.45 Å, and one Bi atom has moved 0.8 Å away from it.", "The remaining notes are on the crystal's structure and ground state.", "The ground state's band edges weren't searched for again with spin–orbit coupling, so its gap with that may be too wide.", "Without spin–orbit coupling, a wide gap in r²SCAN of an oxide of Bi is typically within about 10% of the measured edge of absorption."]}, "run_times": {"this_property": ["Our DFT code, r²SCAN single point, 2 runs (48 atoms): 20 s (25 k-points) and 49 s (80 k-points) on 16 vCPUs (AMD EPYC).", "Our DFT code, HSE06 single point with band energies (48 atoms, 12 k-points, bands at 5 k-points): 7.1 min on 32 vCPUs (AMD EPYC).", "Our DFT code, r²SCAN single point with band energies (48 atoms, 36 k-points, bands at 4 k-points): 28 s on 16 vCPUs (AMD EPYC).", "Our DFT code, r²SCAN DFPT Γ-point phonons, permittivity and Born charges with their ground state (48 atoms, 25 k-points, further k-points of its own for the field's response): 9.5 min on 16 vCPUs (AMD EPYC).", "pydefect, finite-size charge corrections, 18 runs: 3 to 4 s each on 4 vCPUs (AMD EPYC), summing to 62 s.", "Its runs, timed or not, include those on the perfect crystal, and the semilocal search for the defect's structures."]}}